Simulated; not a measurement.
{"material": "amorphous Sr₀.₈Mg₀.₂O₁ on GaN", "family": "amorphous insulators on GaN and silicon carbide", "design": {"channel": "GaN", "host": "Sr", "guest": "Mg", "share": 0.2, "nitrogen": 0}, "what": "one periodic stack of amorphous Sr₀.₈Mg₀.₂O₁ and GaN(0001), with two interfaces", "formula": "Ga120Mg11Sr44H18N120O64", "method": "Quenched from the melt with the learned potential PET-MAD, and partly relaxed in r²SCAN with the channel's inner planes held. The barriers use this stack's line-up, HSE06 edges for the channel, and dielectric-dependent PBE0 edges for the vibrating glass. The channel is two mirrored halves, whose backs are capped with hydrogen and face each other across a gap.", "check_against_measurements": {"summary": "Barriers for holes were compared with 18 photoemission values from three groups, mostly of simple oxides on GaN. A change of insulator within one group's values was 0.63 eV off, against 1.03 eV for predicting no change, but among the metal oxides alone it was hardly better than predicting no change. Barriers for electrons failed the same check (1.6 eV off, no better than no change), and oxynitrides, the interface's own dipole and the other properties are unchecked.", "properties": {"barrier for holes": {"bar": "missed, with an error in a change of 0.63 eV, where 0.5 was allowed and predicting no change gives 1.03", "least_change_taken_as_resolved": "0.65 eV"}}, "failed": {"barrier for electrons": "an error in a change of 1.63 eV, against a bar of 0.50 and 1.60 for predicting no change"}}, "known_limit": "Against 12 measured cases on GaN and SiC, ten of this method's conduction edges were within about 0.8 eV, as often high as low. MgO's was about 3 eV too low, and that of an oxide of Al and Ti 1.5 eV too high. So a change in the barrier for electrons between insulators was no better than predicting none.", "caveats": ["By our own rule, a cell is partly crystallised if its cations' strongest Bragg peak is over half a perfect crystal's. Glassy ones have 0.15 to 0.4 of it, and some lie between.", "The hybrid's gaps of these glasses can miss those of real films by about 2 eV either way. Silica's is 9.9 eV against a measured 8.9 (Afanas'ev and Stesmans, 2000), and MgO's barriers on GaN are 2.3 eV for holes and 0.1 for electrons, against a measured 1.2 and 2.8 (Supardan and colleagues, 2019)."], "quench_ps": 13.8, "partly_crystallised": false, "strongest_bragg_peak_of_the_cations": 0.194, "barriers_ev": {"electrons": 0.735, "holes": 0.691}, "r2scan_gap_at_one_k_point_ev": 1.914, "largest_force_left_ev_angstrom": 0.369, "structure_from_learned_potential": {"lattice_angstrom": [[9.567, 5.524, 0.0], [-9.567, 5.524, 0.0], [0.0, 0.0, 51.133]], "sites_fractional": [["Ga", 0.9998, 0.5203, 0.5501], ["Ga", 0.1644, 0.8303, 0.5387], ["Ga", 0.9991, 0.9973, 0.5526], ["Ga", 0.1701, 0.3312, 0.5502], ["Ga", 0.3321, 0.6611, 0.551], ["Ga", 0.3316, 0.1625, 0.5488], ["Ga", 0.5042, 0.5034, 0.5477], ["Ga", 0.6674, 0.8353, 0.5525], ["Ga", 0.4956, 0.9906, 0.5499], ["Ga", 0.6619, 0.3366, 0.5511], ["Ga", 0.833, 0.666, 0.5359], ["Ga", 0.8392, 0.1708, 0.5512], ["N", 0.1708, 0.6669, 0.5344], ["N", 0.3336, 0.9972, 0.5354], ["N", 0.1617, 0.1601, 0.5366], ["N", 0.3342, 0.499, 0.5362], ["N", 0.4997, 0.8277, 0.5372], ["N", 0.4988, 0.332, 0.5358], ["N", 0.6687, 0.6727, 0.535], ["N", 0.835, 0.0017, 0.5382], ["N", 0.6655, 0.1663, 0.5386], ["N", 0.8276, 0.4954, 0.5347], ["N", 0.0, 0.8359, 0.5342], ["N", 0.0031, 0.3442, 0.539], ["Ga", 0.1678, 0.6634, 0.4966], ["Ga", 0.3372, 0.0033, 0.4969], ["Ga", 0.1657, 0.1661, 0.4987], ["Ga", 0.3325, 0.4994, 0.4984], ["Ga", 0.4999, 0.8322, 0.499], ["Ga", 0.5005, 0.3333, 0.4982], ["Ga", 0.6617, 0.6677, 0.4967], ["Ga", 0.8332, 0.0001, 0.4995], ["Ga", 0.6671, 0.1666, 0.4995], ["Ga", 0.8324, 0.4942, 0.4965], ["Ga", 0.0014, 0.8378, 0.4953], ["Ga", 0.0006, 0.3339, 0.4995], ["N", 0.0, 0.5, 0.4854], ["N", 0.1667, 0.8333, 0.4854], ["N", 0.0, 0.0, 0.4854], ["N", 0.1667, 0.3333, 0.4854], ["N", 0.3333, 0.6667, 0.4854], ["N", 0.3333, 0.1667, 0.4854], ["N", 0.5, 0.5, 0.4854], ["N", 0.6667, 0.8333, 0.4854], ["N", 0.5, 0.0, 0.4854], ["N", 0.6667, 0.3333, 0.4854], ["N", 0.8333, 0.6667, 0.4854], ["N", 0.8333, 0.1667, 0.4854], ["Ga", 0.0, 0.5, 0.4471], ["Ga", 0.1667, 0.8333, 0.4471], ["Ga", 0.0, 0.0, 0.4471], ["Ga", 0.1667, 0.3333, 0.4471], ["Ga", 0.3333, 0.6667, 0.4471], ["Ga", 0.3333, 0.1667, 0.4471], ["Ga", 0.5, 0.5, 0.4471], ["Ga", 0.6667, 0.8333, 0.4471], ["Ga", 0.5, 0.0, 0.4471], ["Ga", 0.6667, 0.3333, 0.4471], ["Ga", 0.8333, 0.6667, 0.4471], ["Ga", 0.8333, 0.1667, 0.4471], ["N", 0.1667, 0.6667, 0.4346], ["N", 0.3333, 1.0, 0.4346], ["N", 0.1667, 0.1667, 0.4346], ["N", 0.3333, 0.5, 0.4346], ["N", 0.5, 0.8333, 0.4346], ["N", 0.5, 0.3333, 0.4346], ["N", 0.6667, 0.6667, 0.4346], ["N", 0.8333, 1.0, 0.4346], ["N", 0.6667, 0.1667, 0.4346], ["N", 0.8333, 0.5, 0.4346], ["N", 0.0, 0.8333, 0.4346], ["N", 1.0, 0.3333, 0.4346], ["Ga", 0.1667, 0.6667, 0.3963], ["Ga", 0.3333, 1.0, 0.3963], ["Ga", 0.1667, 0.1667, 0.3963], ["Ga", 0.3333, 0.5, 0.3963], ["Ga", 0.5, 0.8333, 0.3963], ["Ga", 0.5, 0.3333, 0.3963], ["Ga", 0.6667, 0.6667, 0.3963], ["Ga", 0.8333, 1.0, 0.3963], ["Ga", 0.6667, 0.1667, 0.3963], ["Ga", 0.8333, 0.5, 0.3963], ["Ga", 0.0, 0.8333, 0.3963], ["Ga", 1.0, 0.3333, 0.3963], ["N", 0.0, 0.5, 0.3838], ["N", 0.1667, 0.8333, 0.3838], ["N", 0.0, 0.0, 0.3838], ["N", 0.1667, 0.3333, 0.3838], ["N", 0.3333, 0.6667, 0.3838], ["N", 0.3333, 0.1667, 0.3838], ["N", 0.5, 0.5, 0.3838], ["N", 0.6667, 0.8333, 0.3838], ["N", 0.5, 0.0, 0.3838], ["N", 0.6667, 0.3333, 0.3838], ["N", 0.8333, 0.6667, 0.3838], ["N", 0.8333, 0.1667, 0.3838], ["Ga", 0.0, 0.5, 0.3456], ["Ga", 0.1667, 0.8333, 0.3456], ["Ga", 0.0, 0.0, 0.3456], ["Ga", 0.1667, 0.3333, 0.3456], ["Ga", 0.3333, 0.6667, 0.3456], ["Ga", 0.3333, 0.1667, 0.3456], ["Ga", 0.5, 0.5, 0.3456], ["Ga", 0.6667, 0.8333, 0.3456], ["Ga", 0.5, 0.0, 0.3456], ["Ga", 0.6667, 0.3333, 0.3456], ["Ga", 0.8333, 0.6667, 0.3456], ["Ga", 0.8333, 0.1667, 0.3456], ["N", 0.1667, 0.6667, 0.333], ["N", 0.3333, 1.0, 0.333], ["N", 0.1667, 0.1667, 0.333], ["N", 0.3333, 0.5, 0.333], ["N", 0.5, 0.8333, 0.333], ["N", 0.5, 0.3333, 0.333], ["N", 0.6667, 0.6667, 0.333], ["N", 0.8333, 1.0, 0.333], ["N", 0.6667, 0.1667, 0.333], ["N", 0.8333, 0.5, 0.333], ["N", 0.0, 0.8333, 0.333], ["N", 1.0, 0.3333, 0.333], ["H", 0.3333, 1.0, 0.3131], ["H", 0.1667, 0.1667, 0.3131], ["H", 0.3333, 0.5, 0.3131], ["H", 0.5, 0.8333, 0.3131], ["H", 0.6667, 0.6667, 0.3131], ["H", 0.6667, 0.1667, 0.3131], ["H", 0.8333, 0.5, 0.3131], ["H", 0.0, 0.8333, 0.3131], ["H", 1.0, 0.3333, 0.3131], ["Ga", 0.9807, 0.4775, 0.0017], ["Ga", 0.1739, 0.8343, 0.9979], ["Ga", 0.9914, 0.9914, 0.9967], ["Ga", 0.1735, 0.3341, 0.9982], ["Ga", 0.3319, 0.6645, 0.0078], ["Ga", 0.3295, 0.1653, 0.9959], ["Ga", 0.5166, 0.5064, 0.9969], ["Ga", 0.6622, 0.8397, 0.9974], ["Ga", 0.5053, 0.0137, 0.001], ["Ga", 0.6633, 0.3239, 0.009], ["Ga", 0.8435, 0.6672, 0.9968], ["Ga", 0.8419, 0.1859, 0.0026], ["N", 0.1567, 0.6556, 0.0109], ["N", 0.3333, 0.0038, 0.0123], ["N", 0.1634, 0.1621, 0.0104], ["N", 0.3448, 0.5017, 0.0115], ["N", 0.4955, 0.8384, 0.013], ["N", 0.4967, 0.331, 0.0117], ["N", 0.6772, 0.6769, 0.0104], ["N", 0.8308, 0.0069, 0.0107], ["N", 0.6714, 0.1641, 0.0169], ["N", 0.8284, 0.4981, 0.0142], ["N", 0.0059, 0.8324, 0.0112], ["N", 0.0159, 0.3363, 0.0152], ["Ga", 0.1635, 0.6663, 0.051], ["Ga", 0.3328, 0.0012, 0.0502], ["Ga", 0.1655, 0.1649, 0.0491], ["Ga", 0.3344, 0.4971, 0.0509], ["Ga", 0.5024, 0.8364, 0.0515], ["Ga", 0.496, 0.3324, 0.0508], ["Ga", 0.6688, 0.6684, 0.0492], ["Ga", 0.8337, 0.0006, 0.0497], ["Ga", 0.6672, 0.1645, 0.0537], ["Ga", 0.8344, 0.5027, 0.0521], ["Ga", 0.0007, 0.8337, 0.0496], ["Ga", 0.0026, 0.3334, 0.0521], ["N", 0.0, 0.5, 0.0633], ["N", 0.1667, 0.8333, 0.0633], ["N", 0.0, 0.0, 0.0633], ["N", 0.1667, 0.3333, 0.0633], ["N", 0.3333, 0.6667, 0.0633], ["N", 0.3333, 0.1667, 0.0633], ["N", 0.5, 0.5, 0.0633], ["N", 0.6667, 0.8333, 0.0633], ["N", 0.5, 0.0, 0.0633], ["N", 0.6667, 0.3333, 0.0633], ["N", 0.8333, 0.6667, 0.0633], ["N", 0.8333, 0.1667, 0.0633], ["Ga", 0.0, 0.5, 0.1016], ["Ga", 0.1667, 0.8333, 0.1016], ["Ga", 0.0, 0.0, 0.1016], ["Ga", 0.1667, 0.3333, 0.1016], ["Ga", 0.3333, 0.6667, 0.1016], ["Ga", 0.3333, 0.1667, 0.1016], ["Ga", 0.5, 0.5, 0.1016], ["Ga", 0.6667, 0.8333, 0.1016], ["Ga", 0.5, 0.0, 0.1016], ["Ga", 0.6667, 0.3333, 0.1016], ["Ga", 0.8333, 0.6667, 0.1016], ["Ga", 0.8333, 0.1667, 0.1016], ["N", 0.1667, 0.6667, 0.1141], ["N", 0.3333, 1.0, 0.1141], ["N", 0.1667, 0.1667, 0.1141], ["N", 0.3333, 0.5, 0.1141], ["N", 0.5, 0.8333, 0.1141], ["N", 0.5, 0.3333, 0.1141], ["N", 0.6667, 0.6667, 0.1141], ["N", 0.8333, 1.0, 0.1141], ["N", 0.6667, 0.1667, 0.1141], ["N", 0.8333, 0.5, 0.1141], ["N", 0.0, 0.8333, 0.1141], ["N", 1.0, 0.3333, 0.1141], ["Ga", 0.1667, 0.6667, 0.1524], ["Ga", 0.3333, 1.0, 0.1524], ["Ga", 0.1667, 0.1667, 0.1524], ["Ga", 0.3333, 0.5, 0.1524], ["Ga", 0.5, 0.8333, 0.1524], ["Ga", 0.5, 0.3333, 0.1524], ["Ga", 0.6667, 0.6667, 0.1524], ["Ga", 0.8333, 1.0, 0.1524], ["Ga", 0.6667, 0.1667, 0.1524], ["Ga", 0.8333, 0.5, 0.1524], ["Ga", 0.0, 0.8333, 0.1524], ["Ga", 1.0, 0.3333, 0.1524], ["N", 0.0, 0.5, 0.1649], ["N", 0.1667, 0.8333, 0.1649], ["N", 0.0, 0.0, 0.1649], ["N", 0.1667, 0.3333, 0.1649], ["N", 0.3333, 0.6667, 0.1649], ["N", 0.3333, 0.1667, 0.1649], ["N", 0.5, 0.5, 0.1649], ["N", 0.6667, 0.8333, 0.1649], ["N", 0.5, 0.0, 0.1649], ["N", 0.6667, 0.3333, 0.1649], ["N", 0.8333, 0.6667, 0.1649], ["N", 0.8333, 0.1667, 0.1649], ["Ga", 0.0, 0.5, 0.2032], ["Ga", 0.1667, 0.8333, 0.2032], ["Ga", 0.0, 0.0, 0.2032], ["Ga", 0.1667, 0.3333, 0.2032], ["Ga", 0.3333, 0.6667, 0.2032], ["Ga", 0.3333, 0.1667, 0.2032], ["Ga", 0.5, 0.5, 0.2032], ["Ga", 0.6667, 0.8333, 0.2032], ["Ga", 0.5, 0.0, 0.2032], ["Ga", 0.6667, 0.3333, 0.2032], ["Ga", 0.8333, 0.6667, 0.2032], ["Ga", 0.8333, 0.1667, 0.2032], ["N", 0.1667, 0.6667, 0.2157], ["N", 0.3333, 1.0, 0.2157], ["N", 0.1667, 0.1667, 0.2157], ["N", 0.3333, 0.5, 0.2157], ["N", 0.5, 0.8333, 0.2157], ["N", 0.5, 0.3333, 0.2157], ["N", 0.6667, 0.6667, 0.2157], ["N", 0.8333, 1.0, 0.2157], ["N", 0.6667, 0.1667, 0.2157], ["N", 0.8333, 0.5, 0.2157], ["N", 0.0, 0.8333, 0.2157], ["N", 1.0, 0.3333, 0.2157], ["H", 0.3333, 1.0, 0.2356], ["H", 0.1667, 0.1667, 0.2356], ["H", 0.3333, 0.5, 0.2356], ["H", 0.5, 0.8333, 0.2356], ["H", 0.6667, 0.6667, 0.2356], ["H", 0.6667, 0.1667, 0.2356], ["H", 0.8333, 0.5, 0.2356], ["H", 0.0, 0.8333, 0.2356], ["H", 1.0, 0.3333, 0.2356], ["Mg", 0.1719, 0.4966, 0.8861], ["O", 0.3342, 0.3232, 0.7632], ["Sr", 0.338, 0.4431, 0.8022], ["Sr", 0.0321, 0.7533, 0.7268], ["Sr", 0.313, 0.3711, 0.6724], ["O", 0.3122, 0.5244, 0.8586], ["Mg", 0.6522, 0.1596, 0.5909], ["Mg", 0.4747, 0.5547, 0.8799], ["Sr", 0.607, 0.3733, 0.6341], ["O", 0.9013, 0.7704, 0.6919], ["O", 0.5896, 0.3172, 0.7333], ["O", 0.0222, 0.462, 0.8613], ["O", 0.4878, 0.9853, 0.5857], ["O", 0.3885, 0.8847, 0.7207], ["Sr", 0.4656, 0.6373, 0.6148], ["O", 0.4517, 0.3642, 0.8865], ["Sr", 0.5338, 0.0712, 0.8218], ["O", 0.7797, 0.9751, 0.9036], ["O", 0.3405, 0.6326, 0.6561], ["O", 0.9366, 0.5916, 0.8106], ["O", 0.5307, 0.5113, 0.5827], ["O", 0.4645, 0.6344, 0.9133], ["Sr", 0.2024, 0.0894, 0.7897], ["O", 0.871, 0.628, 0.9632], ["O", 0.1488, 0.6126, 0.9144], ["O", 0.3678, 0.6805, 0.7992], ["Sr", 0.5667, 0.3129, 0.7787], ["O", 0.8563, 0.8563, 0.8039], ["Sr", 0.3702, 0.3966, 0.932], ["O", 0.1271, 0.3856, 0.6978], ["O", 0.3396, 0.1572, 0.5837], ["Sr", 0.057, 0.7679, 0.9284], ["O", 0.407, 0.0561, 0.7807], ["Sr", 0.6928, 0.0644, 0.9398], ["O", 0.0061, 0.6045, 0.5818], ["Sr", 0.6984, 0.389, 0.95], ["Sr", 0.2056, 0.2351, 0.8649], ["Sr", 0.9037, 0.2135, 0.6714], ["Sr", 0.8779, 0.1982, 0.8802], ["Sr", 0.0904, 0.111, 0.9329], ["Sr", 0.5412, 0.8433, 0.8849], ["O", 0.4122, 0.9062, 0.8541], ["O", 0.958, 0.1027, 0.8469], ["Mg", 0.3702, 0.3411, 0.5936], ["O", 0.2974, 0.6465, 0.586], ["Mg", 0.3774, 0.0267, 0.9501], ["O", 0.3859, 0.3504, 0.6304], ["O", 0.8018, 0.331, 0.7767], ["O", 0.1772, 0.3516, 0.9628], ["Mg", 0.149, 0.5251, 0.6692], ["O", 0.8312, 0.1432, 0.7322], ["O", 0.6713, 0.8105, 0.5876], ["Mg", 0.8216, 0.1661, 0.7709], ["Mg", 0.8893, 0.0431, 0.812], ["Mg", 0.9272, 0.5389, 0.7738], ["O", 0.0244, 0.1103, 0.6503], ["Sr", 0.7969, 0.6677, 0.5934], ["Sr", 0.5695, 0.4147, 0.8438], ["Sr", 0.5781, 0.5482, 0.7417], ["O", 0.6086, 0.8406, 0.9636], ["O", 0.6786, 0.3431, 0.5873], ["O", 0.5273, 0.5036, 0.6962], ["O", 0.6025, 0.5427, 0.802], ["O", 0.1111, 0.3094, 0.9035], ["Mg", 0.5518, 0.338, 0.6967], ["Sr", 0.3602, 0.0924, 0.7319], ["Sr", 0.0235, 0.4022, 0.9383], ["O", 0.7337, 0.6246, 0.636], ["O", 0.3179, 0.162, 0.9593], ["Sr", 0.6061, 0.7605, 0.8168], ["O", 0.4527, 0.9656, 0.9199], ["Sr", 0.4641, 0.8674, 0.7679], ["O", 0.3487, 0.2448, 0.8254], ["Sr", 0.2458, 0.6121, 0.7228], ["O", 0.7003, 0.0198, 0.7983], ["Sr", 0.8925, 0.365, 0.8225], ["O", 0.6845, 0.2804, 0.8477], ["O", 0.9856, 0.9434, 0.5868], ["O", 0.1289, 0.6669, 0.6891], ["O", 0.1602, 0.0182, 0.8969], ["O", 0.5552, 0.5014, 0.9623], ["O", 0.994, 0.4265, 0.6461], ["Sr", 0.7225, 0.7356, 0.9379], ["Sr", 0.8235, 0.9923, 0.6174], ["Sr", 0.2311, 0.6783, 0.8362], ["O", 0.8516, 0.6816, 0.9027], ["Sr", 0.8255, 0.3639, 0.7244], ["O", 0.6907, 0.956, 0.6646], ["Sr", 0.1099, 0.2348, 0.7384], ["O", 0.7948, 0.3049, 0.9163], ["O", 0.1035, 0.0038, 0.7398], ["Sr", 0.9189, 0.6002, 0.6622], ["Sr", 0.101, 0.9876, 0.6782], ["O", 0.9943, 0.1607, 0.782], ["O", 0.1875, 0.3205, 0.5854], ["Sr", 0.3633, 0.7336, 0.9415], ["O", 0.7225, 0.367, 0.6785], ["Mg", 0.8149, 0.6654, 0.7986], ["Sr", 0.0505, 0.4183, 0.603], ["Sr", 0.8793, 0.867, 0.8733], ["Sr", 0.3934, 0.0743, 0.8849], ["O", 0.8331, 0.1748, 0.5878], ["Sr", 0.6825, 0.7188, 0.6745], ["O", 0.8363, 0.6489, 0.7601], ["O", 0.8603, 0.3256, 0.9759], ["Sr", 0.341, 0.8501, 0.6699], ["O", 0.9412, 0.9438, 0.9625], ["O", 0.047, 0.5578, 0.7456], ["O", 0.3521, 0.1794, 0.689], ["O", 0.6322, 0.705, 0.8604], ["O", 0.2351, 0.8427, 0.9641], ["O", 0.6072, 0.7851, 0.7419], ["Sr", 0.2422, 0.8245, 0.5999], ["Sr", 0.1753, 0.0911, 0.6183], ["Sr", 0.8534, 0.8953, 0.7561], ["Sr", 0.6314, 0.9564, 0.7104], ["Sr", 0.8429, 0.4815, 0.8837], ["O", 0.5507, 0.1135, 0.9698], ["O", 0.1905, 0.8948, 0.6407]]}, "structure_after_r2scan": {"lattice_angstrom": [[9.567, 5.524, 0.0], [-9.567, 5.524, 0.0], [0.0, 0.0, 51.133]], "sites_fractional": [["Ga", 0.0043, 0.5219, 0.5487], ["Ga", 0.1566, 0.8171, 0.5453], ["Ga", 0.0007, 0.9978, 0.5519], ["Ga", 0.1718, 0.3293, 0.5499], ["Ga", 0.3344, 0.6576, 0.5504], ["Ga", 0.3341, 0.162, 0.5498], ["Ga", 0.5074, 0.5021, 0.5478], ["Ga", 0.6696, 0.836, 0.5525], ["Ga", 0.4914, 0.9869, 0.5508], ["Ga", 0.6639, 0.3354, 0.5514], ["Ga", 0.8325, 0.6647, 0.5361], ["Ga", 0.8383, 0.1691, 0.5514], ["N", 0.1757, 0.6659, 0.5339], ["N", 0.3263, 0.9898, 0.5372], ["N", 0.1647, 0.1595, 0.5365], ["N", 0.3367, 0.4959, 0.5359], ["N", 0.501, 0.8274, 0.5374], ["N", 0.5014, 0.3307, 0.5358], ["N", 0.6691, 0.6726, 0.5348], ["N", 0.8367, 0.0025, 0.5378], ["N", 0.6639, 0.1632, 0.5388], ["N", 0.8292, 0.4949, 0.5348], ["N", 0.0008, 0.8333, 0.5348], ["N", 0.0033, 0.3433, 0.5392], ["Ga", 0.1688, 0.666, 0.4967], ["Ga", 0.3344, 0.0004, 0.4984], ["Ga", 0.1665, 0.166, 0.4988], ["Ga", 0.3329, 0.4993, 0.4984], ["Ga", 0.5, 0.8323, 0.4992], ["Ga", 0.5003, 0.3327, 0.4983], ["Ga", 0.662, 0.6679, 0.4968], ["Ga", 0.8335, 0.0003, 0.4995], ["Ga", 0.6662, 0.1656, 0.4998], ["Ga", 0.8323, 0.4941, 0.4966], ["Ga", 0.0039, 0.8384, 0.4963], ["Ga", 0.0008, 0.334, 0.4996], ["N", 0.0, 0.5, 0.4854], ["N", 0.1667, 0.8333, 0.4854], ["N", 0.0, 0.0, 0.4854], ["N", 0.1667, 0.3333, 0.4854], ["N", 0.3333, 0.6667, 0.4854], ["N", 0.3333, 0.1667, 0.4854], ["N", 0.5, 0.5, 0.4854], ["N", 0.6667, 0.8333, 0.4854], ["N", 0.5, 0.0, 0.4854], ["N", 0.6667, 0.3333, 0.4854], ["N", 0.8333, 0.6667, 0.4854], ["N", 0.8333, 0.1667, 0.4854], ["Ga", 0.0, 0.5, 0.4471], ["Ga", 0.1667, 0.8333, 0.4471], ["Ga", 0.0, 0.0, 0.4471], ["Ga", 0.1667, 0.3333, 0.4471], ["Ga", 0.3333, 0.6667, 0.4471], ["Ga", 0.3333, 0.1667, 0.4471], ["Ga", 0.5, 0.5, 0.4471], ["Ga", 0.6667, 0.8333, 0.4471], ["Ga", 0.5, 0.0, 0.4471], ["Ga", 0.6667, 0.3333, 0.4471], ["Ga", 0.8333, 0.6667, 0.4471], ["Ga", 0.8333, 0.1667, 0.4471], ["N", 0.1667, 0.6667, 0.4346], ["N", 0.3333, 1.0, 0.4346], ["N", 0.1667, 0.1667, 0.4346], ["N", 0.3333, 0.5, 0.4346], ["N", 0.5, 0.8333, 0.4346], ["N", 0.5, 0.3333, 0.4346], ["N", 0.6667, 0.6667, 0.4346], ["N", 0.8333, 1.0, 0.4346], ["N", 0.6667, 0.1667, 0.4346], ["N", 0.8333, 0.5, 0.4346], ["N", 0.0, 0.8333, 0.4346], ["N", 1.0, 0.3333, 0.4346], ["Ga", 0.1667, 0.6667, 0.3963], ["Ga", 0.3333, 1.0, 0.3963], ["Ga", 0.1667, 0.1667, 0.3963], ["Ga", 0.3333, 0.5, 0.3963], ["Ga", 0.5, 0.8333, 0.3963], ["Ga", 0.5, 0.3333, 0.3963], ["Ga", 0.6667, 0.6667, 0.3963], ["Ga", 0.8333, 1.0, 0.3963], ["Ga", 0.6667, 0.1667, 0.3963], ["Ga", 0.8333, 0.5, 0.3963], ["Ga", 0.0, 0.8333, 0.3963], ["Ga", 1.0, 0.3333, 0.3963], ["N", 0.0, 0.5, 0.3838], ["N", 0.1667, 0.8333, 0.3838], ["N", 0.0, 0.0, 0.3838], ["N", 0.1667, 0.3333, 0.3838], ["N", 0.3333, 0.6667, 0.3838], ["N", 0.3333, 0.1667, 0.3838], ["N", 0.5, 0.5, 0.3838], ["N", 0.6667, 0.8333, 0.3838], ["N", 0.5, 0.0, 0.3838], ["N", 0.6667, 0.3333, 0.3838], ["N", 0.8333, 0.6667, 0.3838], ["N", 0.8333, 0.1667, 0.3838], ["Ga", 0.0, 0.5, 0.3456], ["Ga", 0.1667, 0.8333, 0.3456], ["Ga", 0.0, 0.0, 0.3456], ["Ga", 0.1667, 0.3333, 0.3456], ["Ga", 0.3333, 0.6667, 0.3456], ["Ga", 0.3333, 0.1667, 0.3456], ["Ga", 0.5, 0.5, 0.3456], ["Ga", 0.6667, 0.8333, 0.3456], ["Ga", 0.5, 0.0, 0.3456], ["Ga", 0.6667, 0.3333, 0.3456], ["Ga", 0.8333, 0.6667, 0.3456], ["Ga", 0.8333, 0.1667, 0.3456], ["N", 0.1667, 0.6667, 0.333], ["N", 0.3333, 1.0, 0.333], ["N", 0.1667, 0.1667, 0.333], ["N", 0.3333, 0.5, 0.333], ["N", 0.5, 0.8333, 0.333], ["N", 0.5, 0.3333, 0.333], ["N", 0.6667, 0.6667, 0.333], ["N", 0.8333, 1.0, 0.333], ["N", 0.6667, 0.1667, 0.333], ["N", 0.8333, 0.5, 0.333], ["N", 0.0, 0.8333, 0.333], ["N", 1.0, 0.3333, 0.333], ["H", 0.3333, 1.0, 0.3131], ["H", 0.1667, 0.1667, 0.3131], ["H", 0.3333, 0.5, 0.3131], ["H", 0.5, 0.8333, 0.3131], ["H", 0.6667, 0.6667, 0.3131], ["H", 0.6667, 0.1667, 0.3131], ["H", 0.8333, 0.5, 0.3131], ["H", 0.0, 0.8333, 0.3131], ["H", 1.0, 0.3333, 0.3131], ["Ga", 0.974, 0.4785, 0.0019], ["Ga", 0.1712, 0.8368, 0.9985], ["Ga", 0.9895, 0.9894, 0.9969], ["Ga", 0.1677, 0.3348, 0.9985], ["Ga", 0.328, 0.6622, 0.0079], ["Ga", 0.3279, 0.1715, 0.9964], ["Ga", 0.5153, 0.5078, 0.997], ["Ga", 0.6592, 0.8452, 0.9979], ["Ga", 0.5002, 0.0126, 0.0016], ["Ga", 0.6602, 0.3086, 0.9995], ["Ga", 0.8401, 0.6639, 0.9977], ["Ga", 0.8387, 0.1821, 0.0031], ["N", 0.1544, 0.6567, 0.0106], ["N", 0.3301, 0.0059, 0.0127], ["N", 0.1592, 0.1631, 0.0107], ["N", 0.3412, 0.5002, 0.0116], ["N", 0.4901, 0.8365, 0.0133], ["N", 0.5004, 0.3331, 0.0104], ["N", 0.6751, 0.6802, 0.0103], ["N", 0.8315, 0.0061, 0.0112], ["N", 0.6683, 0.1598, 0.0166], ["N", 0.8179, 0.4904, 0.0135], ["N", 0.0029, 0.8316, 0.0117], ["N", 0.0103, 0.3375, 0.015], ["Ga", 0.1624, 0.666, 0.0509], ["Ga", 0.3326, 0.0018, 0.0504], ["Ga", 0.1654, 0.165, 0.0492], ["Ga", 0.3346, 0.4967, 0.0508], ["Ga", 0.5017, 0.8364, 0.0516], ["Ga", 0.4998, 0.3326, 0.0492], ["Ga", 0.6685, 0.6688, 0.0491], ["Ga", 0.8338, 0.0008, 0.0498], ["Ga", 0.667, 0.1668, 0.053], ["Ga", 0.83, 0.499, 0.051], ["Ga", 0.0, 0.8334, 0.0497], ["Ga", 0.002, 0.3337, 0.052], ["N", 0.0, 0.5, 0.0633], ["N", 0.1667, 0.8333, 0.0633], ["N", 0.0, 0.0, 0.0633], ["N", 0.1667, 0.3333, 0.0633], ["N", 0.3333, 0.6667, 0.0633], ["N", 0.3333, 0.1667, 0.0633], ["N", 0.5, 0.5, 0.0633], ["N", 0.6667, 0.8333, 0.0633], ["N", 0.5, 0.0, 0.0633], ["N", 0.6667, 0.3333, 0.0633], ["N", 0.8333, 0.6667, 0.0633], ["N", 0.8333, 0.1667, 0.0633], ["Ga", 0.0, 0.5, 0.1016], ["Ga", 0.1667, 0.8333, 0.1016], ["Ga", 0.0, 0.0, 0.1016], ["Ga", 0.1667, 0.3333, 0.1016], ["Ga", 0.3333, 0.6667, 0.1016], ["Ga", 0.3333, 0.1667, 0.1016], ["Ga", 0.5, 0.5, 0.1016], ["Ga", 0.6667, 0.8333, 0.1016], ["Ga", 0.5, 0.0, 0.1016], ["Ga", 0.6667, 0.3333, 0.1016], ["Ga", 0.8333, 0.6667, 0.1016], ["Ga", 0.8333, 0.1667, 0.1016], ["N", 0.1667, 0.6667, 0.1141], ["N", 0.3333, 1.0, 0.1141], ["N", 0.1667, 0.1667, 0.1141], ["N", 0.3333, 0.5, 0.1141], ["N", 0.5, 0.8333, 0.1141], ["N", 0.5, 0.3333, 0.1141], ["N", 0.6667, 0.6667, 0.1141], ["N", 0.8333, 1.0, 0.1141], ["N", 0.6667, 0.1667, 0.1141], ["N", 0.8333, 0.5, 0.1141], ["N", 0.0, 0.8333, 0.1141], ["N", 1.0, 0.3333, 0.1141], ["Ga", 0.1667, 0.6667, 0.1524], ["Ga", 0.3333, 1.0, 0.1524], ["Ga", 0.1667, 0.1667, 0.1524], ["Ga", 0.3333, 0.5, 0.1524], ["Ga", 0.5, 0.8333, 0.1524], ["Ga", 0.5, 0.3333, 0.1524], ["Ga", 0.6667, 0.6667, 0.1524], ["Ga", 0.8333, 1.0, 0.1524], ["Ga", 0.6667, 0.1667, 0.1524], ["Ga", 0.8333, 0.5, 0.1524], ["Ga", 0.0, 0.8333, 0.1524], ["Ga", 1.0, 0.3333, 0.1524], ["N", 0.0, 0.5, 0.1649], ["N", 0.1667, 0.8333, 0.1649], ["N", 0.0, 0.0, 0.1649], ["N", 0.1667, 0.3333, 0.1649], ["N", 0.3333, 0.6667, 0.1649], ["N", 0.3333, 0.1667, 0.1649], ["N", 0.5, 0.5, 0.1649], ["N", 0.6667, 0.8333, 0.1649], ["N", 0.5, 0.0, 0.1649], ["N", 0.6667, 0.3333, 0.1649], ["N", 0.8333, 0.6667, 0.1649], ["N", 0.8333, 0.1667, 0.1649], ["Ga", 0.0, 0.5, 0.2032], ["Ga", 0.1667, 0.8333, 0.2032], ["Ga", 0.0, 0.0, 0.2032], ["Ga", 0.1667, 0.3333, 0.2032], ["Ga", 0.3333, 0.6667, 0.2032], ["Ga", 0.3333, 0.1667, 0.2032], ["Ga", 0.5, 0.5, 0.2032], ["Ga", 0.6667, 0.8333, 0.2032], ["Ga", 0.5, 0.0, 0.2032], ["Ga", 0.6667, 0.3333, 0.2032], ["Ga", 0.8333, 0.6667, 0.2032], ["Ga", 0.8333, 0.1667, 0.2032], ["N", 0.1667, 0.6667, 0.2157], ["N", 0.3333, 1.0, 0.2157], ["N", 0.1667, 0.1667, 0.2157], ["N", 0.3333, 0.5, 0.2157], ["N", 0.5, 0.8333, 0.2157], ["N", 0.5, 0.3333, 0.2157], ["N", 0.6667, 0.6667, 0.2157], ["N", 0.8333, 1.0, 0.2157], ["N", 0.6667, 0.1667, 0.2157], ["N", 0.8333, 0.5, 0.2157], ["N", 0.0, 0.8333, 0.2157], ["N", 1.0, 0.3333, 0.2157], ["H", 0.3333, 1.0, 0.2356], ["H", 0.1667, 0.1667, 0.2356], ["H", 0.3333, 0.5, 0.2356], ["H", 0.5, 0.8333, 0.2356], ["H", 0.6667, 0.6667, 0.2356], ["H", 0.6667, 0.1667, 0.2356], ["H", 0.8333, 0.5, 0.2356], ["H", 0.0, 0.8333, 0.2356], ["H", 1.0, 0.3333, 0.2356], ["Mg", 0.178, 0.5206, 0.8872], ["O", 0.3614, 0.3368, 0.7606], ["Sr", 0.3637, 0.4617, 0.7984], ["Sr", 0.0521, 0.761, 0.7273], ["Sr", 0.3157, 0.3445, 0.6721], ["O", 0.3204, 0.5475, 0.8602], ["Mg", 0.6525, 0.1571, 0.5917], ["Mg", 0.4829, 0.5758, 0.8809], ["Sr", 0.6208, 0.3946, 0.6318], ["O", 0.904, 0.7682, 0.6945], ["O", 0.6141, 0.3237, 0.7311], ["O", 0.0335, 0.4673, 0.8604], ["O", 0.4856, 0.9818, 0.5869], ["O", 0.4147, 0.904, 0.7215], ["Sr", 0.4814, 0.646, 0.6153], ["O", 0.4438, 0.3784, 0.8874], ["Sr", 0.5478, 0.0696, 0.8217], ["O", 0.7757, 0.9949, 0.9064], ["O", 0.3611, 0.7002, 0.6504], ["O", 0.9711, 0.6053, 0.8105], ["O", 0.5407, 0.514, 0.5825], ["O", 0.4629, 0.6572, 0.9138], ["Sr", 0.2231, 0.108, 0.7891], ["O", 0.8817, 0.6283, 0.9648], ["O", 0.1408, 0.6337, 0.9136], ["O", 0.3992, 0.7024, 0.799], ["Sr", 0.5995, 0.3314, 0.7773], ["O", 0.8801, 0.8661, 0.8032], ["Sr", 0.357, 0.4134, 0.9327], ["O", 0.1621, 0.4133, 0.6953], ["O", 0.356, 0.1747, 0.5846], ["Sr", 0.0439, 0.7901, 0.9317], ["O", 0.4329, 0.0774, 0.7815], ["Sr", 0.687, 0.1042, 0.9402], ["O", 0.0308, 0.6369, 0.5783], ["Sr", 0.7036, 0.4606, 0.938], ["Sr", 0.2034, 0.2772, 0.863], ["Sr", 0.9315, 0.2459, 0.6688], ["Sr", 0.8764, 0.2178, 0.881], ["Sr", 0.0773, 0.1266, 0.9341], ["Sr", 0.5382, 0.863, 0.8846], ["O", 0.3982, 0.9158, 0.8544], ["O", 0.9508, 0.1126, 0.8476], ["Mg", 0.371, 0.3518, 0.5943], ["O", 0.3029, 0.6314, 0.5853], ["Mg", 0.3721, 0.0484, 0.951], ["O", 0.4057, 0.3883, 0.6304], ["O", 0.8278, 0.3423, 0.7759], ["O", 0.161, 0.3579, 0.9633], ["Mg", 0.1862, 0.5607, 0.6668], ["O", 0.8578, 0.1543, 0.7321], ["O", 0.6815, 0.8186, 0.5875], ["Mg", 0.8467, 0.1774, 0.7704], ["Mg", 0.9082, 0.0518, 0.8116], ["Mg", 0.9562, 0.5489, 0.7738], ["O", 0.0598, 0.1371, 0.6507], ["Sr", 0.8186, 0.689, 0.5928], ["Sr", 0.5634, 0.4056, 0.845], ["Sr", 0.601, 0.5507, 0.7362], ["O", 0.6115, 0.8785, 0.965], ["O", 0.6935, 0.3461, 0.5872], ["O", 0.5454, 0.4912, 0.6913], ["O", 0.6264, 0.5489, 0.8048], ["O", 0.1118, 0.3323, 0.9048], ["Mg", 0.5774, 0.3289, 0.6935], ["Sr", 0.3797, 0.1061, 0.7323], ["Sr", 0.0156, 0.4262, 0.9393], ["O", 0.7574, 0.6432, 0.6356], ["O", 0.3027, 0.1735, 0.9598], ["Sr", 0.6308, 0.7687, 0.8174], ["O", 0.4468, 0.9918, 0.9205], ["Sr", 0.4967, 0.8846, 0.7667], ["O", 0.34, 0.2637, 0.8257], ["Sr", 0.2765, 0.6337, 0.7218], ["O", 0.7205, 0.0261, 0.7964], ["Sr", 0.9066, 0.3653, 0.8219], ["O", 0.6951, 0.2861, 0.8457], ["O", 0.9908, 0.95, 0.5864], ["O", 0.1494, 0.6865, 0.69], ["O", 0.1242, 0.004, 0.8993], ["O", 0.5493, 0.526, 0.9617], ["O", 0.031, 0.4623, 0.6437], ["Sr", 0.7089, 0.7714, 0.9375], ["Sr", 0.836, 0.9991, 0.6183], ["Sr", 0.237, 0.6856, 0.8334], ["O", 0.824, 0.6682, 0.9075], ["Sr", 0.8536, 0.3772, 0.724], ["O", 0.7363, 0.9754, 0.6641], ["Sr", 0.1273, 0.251, 0.7379], ["O", 0.8021, 0.3351, 0.9141], ["O", 0.1196, 0.0183, 0.7372], ["Sr", 0.9427, 0.619, 0.6617], ["Sr", 0.0933, 0.9884, 0.6798], ["O", 0.0211, 0.1778, 0.7827], ["O", 0.1841, 0.3137, 0.5849], ["Sr", 0.3576, 0.7589, 0.9408], ["O", 0.7506, 0.3611, 0.6761], ["Mg", 0.8399, 0.6731, 0.799], ["Sr", 0.0548, 0.4193, 0.6007], ["Sr", 0.8839, 0.8924, 0.8764], ["Sr", 0.3534, 0.0625, 0.8845], ["O", 0.8341, 0.1732, 0.5881], ["Sr", 0.6944, 0.7246, 0.6741], ["O", 0.8539, 0.6485, 0.7603], ["O", 0.8422, 0.317, 0.976], ["Sr", 0.3492, 0.8959, 0.6725], ["O", 0.9431, 0.9412, 0.9625], ["O", 0.077, 0.5679, 0.7458], ["O", 0.3775, 0.1603, 0.686], ["O", 0.6407, 0.7337, 0.8627], ["O", 0.2346, 0.859, 0.9645], ["O", 0.6255, 0.789, 0.7377], ["Sr", 0.2618, 0.796, 0.6083], ["Sr", 0.1786, 0.0811, 0.6169], ["Sr", 0.869, 0.8983, 0.7545], ["Sr", 0.6582, 0.9758, 0.7081], ["Sr", 0.8744, 0.5178, 0.8811], ["O", 0.5422, 0.1423, 0.9726], ["O", 0.1704, 0.8876, 0.6426]]}, "definitions": "The barrier for holes is the channel's valence edge less the insulator's, and that for electrons is the insulator's conduction edge less the channel's. By our own rule, the glass's valence edge passes over one filled level for every 20 anions, which in oxides usually puts it 0.2 to 0.7 eV under the highest, and with nitrogen can put it further. Its conduction edge passes over up to as many empty levels that are spread over fewer than ten atoms.", "run_times": ["r²SCAN and HSE06 on the channel's crystal (4 atoms): 11 s on 16 vCPUs (Intel Xeon).", "melt, quench and vibrations of the glass with PET-MAD, 6 runs (110 atoms): 1,701 to 2,383 s each on 4 vCPUs (AMD EPYC).", "r²SCAN relaxation of the glass in the DFT code, 6 runs (110 atoms): 141 to 866 s each on 16 vCPUs (AMD EPYC, Intel Xeon).", "levels of the glass in the DFT code, once with HSE06 and twice with dielectric-dependent PBE0, 6 runs (110 atoms): 374 to 1,524 s each on 16 vCPUs (AMD EPYC, Intel Xeon).", "melt and quench of the insulator on the channel with PET-MAD, 10 runs (287 atoms): 663 to 1,899 s each on 16 vCPUs (AMD EPYC, Intel Xeon).", "r²SCAN relaxation of the stack in the DFT code, 10 runs (377 atoms): 468 to 1,275 s each on 16 vCPUs (AMD EPYC, Intel Xeon)."]}